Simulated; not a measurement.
{"material": "Pm-3m TbMg(100) on P6₃mc Ru₇B₃(10-10)", "family": "joints between two conductors", "design": {"substrate": "Ru7B3", "film": "TbMg", "fit": 1}, "method": "One abrupt interface between two stoichiometric slabs in vacuum, at 0 K, with the film strained to the substrate. Indices are on the axes of each space group's standard setting. Each crystal was relaxed beforehand in r²SCAN+rVV10 in VASP. The learned potential PET-MAD ranked its faces and endings, and with D3 chose the arrangement, and but for magnetic metals and some other magnets set the film's thinning and inner displacements and each slab's far face, which DFT holds as they are. r²SCAN+rVV10 in our DFT code (PAW, 480 eV, dipole correction) relaxed up to 6 Å on each side of the interface, and the same atoms of each slab alone, for up to three pairs of endings. The values are those of the pair with the highest work of separation less the cost of its two cuts, which is the potential's less what the bare slabs gain in DFT.", "check_against_measurements": {"summary": "The works were compared with published values for 30 pairs. The 6 pairs of solid elements, whose values rest on estimated surface energies, were 0.27 J/m² off (root mean square), but the 24 of a metal on a carbide, nitride or boride, mostly measured as liquid drops and then raised by 28% (the median by which the solid metals' calculated surface energies exceed their liquids' measured surface tensions), were 1.3 J/m² too high on average, and their differences hardly beat predicting none (1.15 against 1.26 J/m²). The work functions of 41 faces, nearly all of elements, were 0.31 eV off, and 0.11 eV too low on average. Works between other compounds, and the distance, are unchecked. About a fifth of the library was added after this comparison: most of its magnets, ordered alloys and semimetals, every crystal of over 24 atoms, and those with Pr, Nd or a noble gas.", "properties": {"work of separation": {"bar": "missed, with an error in a change of 1.18 J/m², against a bar of 0.45 and 1.44 for predicting no change", "least_change_taken_as_resolved": "1.45 J/m²"}, "contact potential": {"bar": "missed, with an error in a change of 0.41 eV, against a bar of 0.30 and 0.82 for predicting no change", "least_change_taken_as_resolved": "0.45 eV"}}}, "known_limit": "Where our DFT code holds a lanthanide's 4f shell in the core, it uses pslibrary's PAW files with an added f projector. That projector was set by agreement with VASP, so a repeat in VASP isn't wholly independent.", "warnings": ["The 4f electrons of Tb are held in the core, as for a trivalent atom, by pslibrary's PAW files with an added f projector that was set by agreement with VASP.", "Nothing tests how far the two crystals would react in time, or whether this interface could be grown. Other faces, endings or oxygen contents can give very different values."], "substrate": {"formula": "Ru7B3", "space_group": "P6_3mc", "lattice_lengths_A": [7.454, 7.454, 4.7], "face": "(10-10)", "cells_in_the_ending": 1, "outer_planes_before_relaxing": "Ru₃, B₂ at 0.7 Å, Ru at 1.0 Å, RuB at 1.7 Å", "on_the_relaxed_bare_face": "each element's outermost atom lies at a depth of 0.0 Å for Ru and 0.2 Å for B", "bare_work_function_eV": 4.83}, "film": {"formula": "TbMg", "space_group": "Pm-3m", "lattice_lengths_A": [3.788, 3.788, 3.788], "face": "(100)", "cells_in_the_ending": 1, "outer_planes_before_relaxing": "Tb, Mg at 1.9 Å", "on_the_relaxed_bare_face": "each element's outermost atom lies at a depth of 0.0 Å for Tb and 1.8 Å for Mg", "note": "The lattice lengths are the unstrained crystal's, and the bare levels the strained film's.", "bare_work_function_eV": 2.93}, "fit": "7 cells of TbMg(100) on 3 of Ru₇B₃(10-10), with [012] along [1-213], in 105.1 Å² and 176 atoms; the film is strained by +4.9% and −0.3% in the plane and −2.6% along its normal", "values": {"work_of_separation_J_per_m2": 4.28, "shortest_distance_across_A": 2.49, "contact_potential_eV": -1.91}, "standard_errors": {}, "definitions": {"work_of_separation_J_per_m2": "The energy to part the interface into two relaxed slabs, with the film still strained.", "shortest_distance_across_A": "The shortest distance between an atom of the substrate and one of the film.", "contact_potential_eV": "The film's work function less the substrate's, on the bare faces that join."}, "search": ["the learned potential PET-MAD, with D3's dispersion, relaxed 48 placings of 6 pairs of endings, and has a work of separation of 4.35 J/m² for this one", "Ru₇B₃ ends, before relaxing and in one cell of its face, in Ru₃, B₂ at 0.7 Å, Ru at 1.0 Å, RuB at 1.7 Å", "TbMg ends, before relaxing and in one cell of its face, in Tb, Mg at 1.9 Å", "the potential has no spin, and was given Y in place of Tb"], "other_endings": ["in the same DFT with Ru₇B₃ ending in Ru₂, B₂ at 0.4 Å, Ru at 0.8 Å, RuB at 1.5 Å (the cut goes through a plane of Ru₃, and leaves it partly filled, with Ru₂), which ranks 0.34 J/m² behind: contact potential −1.86 eV and work of separation 4.22 J/m², with a bare work function of 4.78 eV for Ru₇B₃ and Tb–B nearest across (its joined cell's furthest atom, of Tb, moved 1.45 Å; less sure, for a rearranged joined cell)", "in the same DFT with Ru₇B₃ ending in Ru, Ru₃ at 1.3 Å, B₂ at 1.8 Å, Ru at 2.1 Å (the cut goes through a plane of Ru₃, and leaves it partly filled, with Ru), which ranks 0.38 J/m² behind: contact potential −1.77 eV and work of separation 4.19 J/m², with a bare work function of 4.70 eV for Ru₇B₃ and Tb–B nearest across (its joined cell's furthest atom, of Mg, moved 1.82 Å; less sure, for a rearranged joined cell)"], "bonding": "shortest distance across 2.49 Å (Tb–B, the film's atom first); contacts within 1.17 times their covalent radii and 0.7 Å of both atoms' shortest: Tb–B 10.5 per nm² at 2.49–3.02 Å, Tb–Ru 22.8 per nm² at 2.56–3.31 Å", "structure": {"cell_A": [[4.7, 7.454, 0.0], [-9.399, 7.454, 0.0], [0.0, 0.0, 40.32]], "symbols": "Ru Ru Ru B B Ru Ru B Ru Ru Ru Ru B Ru Ru B B Ru Ru Ru Ru Ru Ru B B Ru Ru B Ru Ru Ru Ru B Ru Ru B B Ru Ru Ru Ru Ru Ru B B Ru Ru B Ru Ru Ru Ru B Ru Ru B B Ru Ru Ru Ru Ru Ru B B Ru Ru B Ru Ru Ru Ru B Ru Ru B B Ru Ru Ru Ru Ru Ru B B Ru Ru B Ru Ru Ru Ru B Ru Ru B B Ru Ru Ru Ru Ru Ru B B Ru Ru B Ru Ru Ru Ru B Ru Ru B B Ru Ru Ru Mg Tb Mg Tb Mg Tb Mg Tb Mg Tb Mg Tb Mg Tb Mg Tb Mg Tb Mg Tb Mg Tb Mg Tb Mg Tb Mg Tb Mg Tb Mg Tb Mg Tb Mg Tb Mg Tb Mg Tb Mg Tb Mg Tb Mg Tb Mg Tb Mg Tb Mg Tb Mg Tb Mg Tb", "substrate_atoms": 120, "positions_from_the_learned_potential_A": [[-4.91, 11.18, 7.09], [-6.26, 6.04, 7.32], [-1.56, 8.87, 7.32], [-3.66, 12.89, 7.35], [-3.65, 9.46, 7.35], [-3.82, 7.45, 7.97], [-2.51, 11.18, 8.24], [-1.15, 7.45, 8.75], [-4.74, 9.8, 9.26], [-4.74, 12.56, 9.26], [-7.11, 6.02, 9.82], [-2.4, 8.88, 9.81], [-3.38, 11.18, 10.22], [-9.39, 7.45, 10.56], [-1.53, 11.18, 11.2], [-1.11, 9.06, 11.49], [-5.81, 5.84, 11.49], [-3.87, 9.82, 11.92], [-3.87, 12.54, 11.92], [-2.34, 7.45, 12.15], [-4.69, 7.45, 13.27], [-1.5, 9.81, 13.53], [-6.19, 5.09, 13.52], [-3.42, 9.04, 13.89], [-3.44, 13.3, 13.89], [-3.82, 11.18, 14.24], [-2.35, 7.46, 14.91], [-1.03, 11.19, 15.22], [-4.7, 13.47, 15.59], [-4.68, 8.91, 15.58], [-2.36, 9.84, 16.28], [-2.35, 12.56, 16.25], [-3.51, 7.44, 16.77], [-4.83, 11.21, 17.12], [-1.48, 7.49, 17.55], [-5.9, 5.4, 18.1], [-1.2, 9.55, 18.14], [-3.94, 13.53, 18.24], [-4.03, 8.94, 18.16], [-2.5, 11.22, 18.57], [-0.21, 3.72, 7.09], [3.14, 6.04, 7.32], [-6.26, 8.87, 7.32], [1.04, 5.44, 7.35], [1.05, 2.01, 7.35], [-8.52, 7.45, 7.97], [2.19, 3.72, 8.24], [-5.85, 7.45, 8.75], [-0.04, 2.34, 9.26], [-0.04, 5.11, 9.26], [2.29, 6.02, 9.82], [-7.1, 8.88, 9.81], [1.32, 3.73, 10.22], [0.0, 7.45, 10.56], [-6.23, 11.18, 11.2], [-5.81, 9.06, 11.49], [3.59, 5.84, 11.49], [0.83, 2.37, 11.92], [0.83, 5.09, 11.92], [-7.04, 7.45, 12.15], [-9.39, 7.45, 13.27], [-6.19, 9.82, 13.51], [3.19, 5.09, 13.5], [-8.13, 9.06, 13.9], [1.23, 5.84, 13.95], [0.83, 3.73, 14.28], [-7.04, 7.45, 14.81], [-5.71, 11.19, 15.17], [-0.04, 6.06, 15.66], [-0.01, 1.41, 15.58], [-7.05, 9.8, 16.17], [2.37, 5.12, 16.15], [-8.18, 7.38, 16.65], [-0.04, 3.66, 17.08], [-6.13, 7.45, 17.31], [3.39, 5.51, 18.09], [-6.05, 9.47, 18.16], [0.9, 6.05, 18.2], [-8.5, 8.77, 18.16], [2.21, 3.77, 18.39], [-0.21, 11.18, 7.09], [-1.56, 6.04, 7.32], [-1.56, 1.41, 7.32], [-3.66, 5.44, 7.35], [1.05, 9.46, 7.35], [0.88, 7.45, 7.97], [-2.51, 3.72, 8.24], [3.55, 7.45, 8.75], [-0.04, 9.8, 9.26], [-4.74, 5.11, 9.26], [-2.41, 6.02, 9.82], [2.29, 8.88, 9.81], [-3.38, 3.73, 10.22], [-4.7, 7.45, 10.56], [-1.53, 3.73, 11.2], [-1.11, 1.61, 11.49], [-1.11, 5.84, 11.49], [0.83, 9.82, 11.92], [-3.87, 5.09, 11.92], [2.35, 7.45, 12.15], [0.01, 7.45, 13.27], [-1.53, 2.36, 13.52], [-1.51, 5.1, 13.53], [1.22, 9.07, 13.93], [-3.44, 5.87, 13.92], [-3.85, 3.73, 14.26], [2.33, 7.47, 14.84], [-1.08, 3.72, 15.18], [-4.69, 6.02, 15.64], [-0.04, 8.9, 15.66], [-2.36, 2.34, 16.25], [-2.4, 5.07, 16.25], [1.19, 7.5, 16.72], [-4.75, 3.77, 17.16], [3.29, 7.48, 17.32], [-1.07, 5.37, 17.8], [-1.17, 2.03, 18.09], [-3.9, 6.1, 18.35], [0.79, 8.88, 18.26], [-2.29, 3.72, 18.57], [-9.12, 7.35, 33.23], [-5.09, 12.15, 31.34], [-9.12, 7.36, 29.48], [-5.09, 12.15, 27.65], [-9.12, 7.36, 25.81], [-5.07, 12.15, 23.97], [-8.97, 7.22, 21.96], [-5.01, 11.54, 20.06], [-1.73, 3.1, 33.23], [2.29, 7.89, 31.34], [-1.73, 3.1, 29.48], [2.29, 7.89, 27.65], [-1.74, 3.1, 25.81], [2.41, 7.88, 23.96], [-2.07, 3.12, 22.01], [2.65, 7.7, 19.99], [1.63, 5.22, 33.23], [0.95, 2.56, 31.34], [1.62, 5.23, 29.48], [0.95, 2.57, 27.65], [1.62, 5.23, 25.81], [0.85, 2.56, 23.92], [1.69, 5.28, 22.04], [0.43, 2.9, 20.2], [-3.75, 6.29, 33.23], [-4.42, 3.63, 31.34], [-3.75, 6.29, 29.48], [-4.42, 3.63, 27.65], [-3.75, 6.29, 25.81], [-4.5, 3.63, 24.0], [-3.91, 6.28, 22.13], [-4.63, 3.75, 20.02], [-0.39, 8.42, 33.23], [-1.06, 5.76, 31.34], [-0.39, 8.42, 29.48], [-1.06, 5.76, 27.65], [-0.39, 8.42, 25.81], [-1.07, 5.77, 23.9], [-0.04, 8.43, 22.1], [-1.27, 5.9, 20.21], [-5.76, 9.48, 33.23], [-6.43, 6.82, 31.34], [-5.76, 9.49, 29.48], [-6.44, 6.83, 27.65], [-5.76, 9.49, 25.81], [-6.48, 6.8, 24.03], [-5.8, 9.43, 22.36], [-6.32, 7.23, 19.97], [-2.4, 11.61, 33.23], [-3.08, 8.95, 31.34], [-2.41, 11.62, 29.48], [-3.08, 8.96, 27.65], [-2.41, 11.62, 25.81], [-2.99, 8.98, 23.9], [-2.41, 11.81, 21.95], [-2.68, 8.84, 20.33]], "relaxed_positions_A": [[-4.91, 11.18, 7.09], [-6.26, 6.04, 7.32], [-1.56, 8.87, 7.32], [-3.66, 12.89, 7.35], [-3.65, 9.46, 7.35], [-3.82, 7.45, 7.97], [-2.51, 11.18, 8.24], [-1.15, 7.45, 8.75], [-4.74, 9.8, 9.26], [-4.74, 12.56, 9.26], [-7.11, 6.02, 9.82], [-2.4, 8.88, 9.81], [-3.38, 11.18, 10.22], [-9.39, 7.45, 10.56], [-1.53, 11.18, 11.2], [-1.11, 9.06, 11.49], [-5.81, 5.84, 11.49], [-3.87, 9.82, 11.92], [-3.87, 12.54, 11.92], [-2.34, 7.45, 12.15], [-4.69, 7.45, 13.27], [-1.49, 9.82, 13.52], [-6.19, 5.07, 13.52], [-3.41, 9.04, 13.91], [-3.43, 13.3, 13.91], [-3.81, 11.18, 14.23], [-2.37, 7.45, 14.9], [-0.97, 11.19, 15.26], [-4.72, 13.47, 15.6], [-4.7, 8.91, 15.59], [-2.37, 9.85, 16.29], [-2.38, 12.56, 16.24], [-3.54, 7.44, 16.79], [-4.86, 11.21, 17.16], [-1.52, 7.51, 17.56], [-5.93, 5.41, 18.12], [-1.25, 9.56, 18.18], [-3.94, 13.52, 18.26], [-4.07, 8.94, 18.2], [-2.54, 11.22, 18.57], [-0.21, 3.72, 7.09], [3.14, 6.04, 7.32], [-6.26, 8.87, 7.32], [1.04, 5.44, 7.35], [1.05, 2.01, 7.35], [-8.52, 7.45, 7.97], [2.19, 3.72, 8.24], [-5.85, 7.45, 8.75], [-0.04, 2.34, 9.26], [-0.04, 5.11, 9.26], [2.29, 6.02, 9.82], [-7.1, 8.88, 9.81], [1.32, 3.73, 10.22], [0.0, 7.45, 10.56], [-6.23, 11.18, 11.2], [-5.81, 9.06, 11.49], [3.59, 5.84, 11.49], [0.83, 2.37, 11.92], [0.83, 5.09, 11.92], [-7.04, 7.45, 12.15], [-9.39, 7.45, 13.27], [-6.2, 9.83, 13.51], [3.18, 5.08, 13.5], [-8.14, 9.06, 13.91], [1.25, 5.85, 13.96], [0.84, 3.73, 14.25], [-7.06, 7.46, 14.81], [-5.66, 11.2, 15.21], [-0.05, 6.06, 15.68], [-0.03, 1.42, 15.6], [-7.07, 9.83, 16.2], [2.34, 5.11, 16.16], [-8.21, 7.39, 16.67], [-0.09, 3.67, 17.12], [-6.17, 7.46, 17.33], [3.4, 5.5, 18.11], [-6.11, 9.48, 18.2], [0.83, 6.05, 18.26], [-8.53, 8.79, 18.18], [2.17, 3.8, 18.45], [-0.21, 11.18, 7.09], [-1.56, 6.04, 7.32], [-1.56, 1.41, 7.32], [-3.66, 5.44, 7.35], [1.05, 9.46, 7.35], [0.88, 7.45, 7.97], [-2.51, 3.72, 8.24], [3.55, 7.45, 8.75], [-0.04, 9.8, 9.26], [-4.74, 5.11, 9.26], [-2.41, 6.02, 9.82], [2.29, 8.88, 9.81], [-3.38, 3.73, 10.22], [-4.7, 7.45, 10.56], [-1.53, 3.73, 11.2], [-1.11, 1.61, 11.49], [-1.11, 5.84, 11.49], [0.83, 9.82, 11.92], [-3.87, 5.09, 11.92], [2.35, 7.45, 12.15], [0.01, 7.45, 13.27], [-1.52, 2.37, 13.52], [-1.51, 5.09, 13.52], [1.21, 9.07, 13.94], [-3.45, 5.86, 13.94], [-3.84, 3.72, 14.24], [2.32, 7.48, 14.85], [-1.04, 3.73, 15.2], [-4.71, 6.01, 15.65], [-0.05, 8.9, 15.67], [-2.38, 2.35, 16.26], [-2.41, 5.06, 16.25], [1.17, 7.48, 16.76], [-4.79, 3.76, 17.23], [3.25, 7.48, 17.36], [-1.13, 5.38, 17.84], [-1.21, 2.05, 18.13], [-3.92, 6.09, 18.38], [0.77, 8.88, 18.28], [-2.37, 3.73, 18.59], [-9.15, 7.35, 33.24], [-5.12, 12.14, 31.36], [-9.15, 7.35, 29.49], [-5.12, 12.14, 27.66], [-9.15, 7.35, 25.82], [-5.1, 12.15, 24.01], [-9.01, 7.2, 22.01], [-5.04, 11.48, 20.11], [-1.76, 3.09, 33.24], [2.26, 7.88, 31.36], [-1.77, 3.09, 29.49], [2.26, 7.88, 27.66], [-1.77, 3.09, 25.82], [2.4, 7.88, 23.98], [-2.14, 3.11, 22.04], [2.61, 7.68, 20.05], [1.59, 5.22, 33.24], [0.92, 2.56, 31.36], [1.59, 5.22, 29.49], [0.92, 2.56, 27.66], [1.59, 5.22, 25.82], [0.78, 2.54, 23.91], [1.66, 5.27, 22.1], [0.4, 2.89, 20.29], [-3.78, 6.28, 33.24], [-4.45, 3.62, 31.36], [-3.78, 6.29, 29.49], [-4.45, 3.62, 27.66], [-3.78, 6.29, 25.82], [-4.54, 3.63, 24.05], [-3.95, 6.26, 22.17], [-4.73, 3.76, 20.09], [-0.42, 8.41, 33.24], [-1.1, 5.75, 31.36], [-0.42, 8.42, 29.49], [-1.1, 5.75, 27.66], [-0.42, 8.42, 25.82], [-1.1, 5.75, 23.91], [-0.08, 8.44, 22.16], [-1.3, 5.88, 20.28], [-5.79, 9.48, 33.24], [-6.47, 6.82, 31.36], [-5.79, 9.48, 29.49], [-6.47, 6.82, 27.66], [-5.8, 9.48, 25.82], [-6.51, 6.8, 24.07], [-5.82, 9.41, 22.41], [-6.37, 7.25, 20.03], [-2.43, 11.61, 33.24], [-3.11, 8.95, 31.36], [-2.44, 11.61, 29.49], [-3.11, 8.95, 27.66], [-2.44, 11.61, 25.82], [-3.0, 8.99, 23.91], [-2.47, 11.8, 22.02], [-2.72, 8.81, 20.37]], "largest_force_eV_per_A": 0.032}, "run_times": ["structure search with the learned potential PET-MAD and D3 (176 atoms): 632 s on 16 vCPUs (AMD EPYC).", "r²SCAN+rVV10 relaxation of a slab in our DFT code, 6 runs (120 to 176 atoms): 159 to 578 s each on 16 vCPUs (AMD EPYC, Intel Xeon).", "r²SCAN+rVV10 single point of a slab in our DFT code, 3 runs (176 atoms): 227 to 395 s each on 60 vCPUs (AMD EPYC, Intel Xeon).", "r²SCAN+rVV10 single point of a slab in our DFT code, 3 runs (120 atoms): 159 to 292 s each on 16 vCPUs (AMD EPYC).", "r²SCAN+rVV10 relaxation of a slab in our DFT code (56 atoms): 153 s on 16 vCPUs (AMD EPYC).", "r²SCAN+rVV10 single point of a slab in our DFT code (56 atoms): 221 s on 16 vCPUs (AMD EPYC)."]}